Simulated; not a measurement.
{"film": "amorphous In–Ga oxide (In:Ga = 2:1)", "defect": "one N in place of an O", "series": "N atoms in place of O in amorphous In–Ga oxide (In:Ga = 2:1), from site to site", "method": "Plane-wave PAW DFT in our DFT code, at the one k-point (¼, ¼, ¼) and at the film's own fixed lattice. r²SCAN found the structures, with the middle of a smooth cutoff at 330 eV in the searches and then at 540 eV. HSE06, DD-PBE0 and HISS are single points at those structures, at 510 eV. DD-PBE0 has 1/ε∞ = 0.259 of exact exchange, by the film's calculated ε∞, and HISS is a double range-separated hybrid. An even number of electrons was relaxed without spin, and then tested for a lower magnetic state in r²SCAN, but not in the hybrids. \"HSE06, relaxed\" is no single point, but has each structure converged again in HSE06. At each charge DFT relaxed starting structures about the site. Where a first round of those gave a form of the wanted sort, with an even number of electrons, a learned potential proposed more. The lowest form of that sort was taken, which needn't be the lowest in the cell. Where hops were searched, it then settled, step by step, into any lower minimum that it reaches with its charge kept, either over less than 0.2 eV or, if that minimum is no hop away, by a way no higher than its lowest hop. The film wasn't annealed about it. At −1 it's the ion N³⁻ at the chosen O's site, or within 2.5 Å of it. At 0 that N has one hole, and at +1 it's bonded to a neighbouring O, wherever the two then lie. A lone N with two holes, or one that is bonded to several O, wasn't searched. A single hole counts as trapped if two atoms have at least 0.45 of its spin in r²SCAN, by Hirshfeld's moments. r²SCAN tends to spread a hole, and to distort the film too little about it. It may find none where a hybrid would, and the hybrids' single points may bind one too weakly. That, or a missed form, would make the correlation energy U too low. A formation energy has the Fermi level at the same method's conduction edge, counts N from ½N₂ and O from ½O₂ at rest, and has Kumagai and Oba's correction for a charge's images. A level (q/q′) is the Fermi level at which those charges' lowest forms tie. Unless they say otherwise, levels are counted from the same method's conduction edge in the perfect cell, with its atoms at rest, so a positive one is in the band. The valence edge is that cell's highest filled level, and a level under it means that the holes would rather be in the band. Two charges' forms may lie at different places, and what is calculated from both then includes the energy of that move. The edges are from a 2×2×2 mesh through Γ. Electrons that spread over more than a quarter of the atoms are the band's, and give no value. Atoms' charges and spins, lengths and harmonic wavenumbers are r²SCAN's, the last with all but the defect's own atoms held. A free energy adds the ideal gases, those atoms' modes and an O₂'s spin states, less the chosen O's three modes for each O of the film that those atoms include or replace, and no other change in the film's vibrations or edges. To see whether the glass itself had relaxed, each of r²SCAN's forms was undone and relaxed, which can miss a gain. A form one hop away wasn't, and may include one. It's the end of a hop that was recorded, and others may end lower. In, Ga and Zn count as bonded to O, F or N within 2.65, 2.35 and 2.5 Å, and to Cl within 0.35 more. Two anions are bonded within 2.1 Å, or 2.3 with Cl. A metal's count of O leaves out an added O₂. Its bond to O is broken or made if it passes that length by 0.15 Å on both sides. Coordinates are in Å from the middle of the defect's anions, or from the O that has most of a lone hole, as are a form's distances to the chosen site and to other forms. The film's change leaves out any atom that is added or taken out, with its bonds.", "film's_making": "The film is modelled by 8 cubic, periodic and stoichiometric cells of 180 atoms, with no surface and no hydrogen of their own. A learned potential cooled each from a melt, at 10 K/ps from 1,900 to 700 K, at no pressure. r²SCAN relaxed the cells to zero pressure, though a cube keeps a shear stress of about 1 GPa, and aged them: it put a vacancy (neutral, and +2) or a proton at each O, or a hydride beside each metal atom, relaxed, undid that and relaxed again, and kept any form that was over 0.04 eV lower with no O–O or metal–metal bond. A wider search can still find lower ones. A sputtered or ALD film isn't made so, and its structure may differ.", "known_errors": "At 30 sites of ten such defects in three compositions, r²SCAN's search was repeated with up to twice the starts and other random shakes. Of their 55 forms, 51 kept their energy within 0.05 eV. The other four differed by 0.3 to 0.5 eV (20 to 35% of r²SCAN's mean gap), two each way, so a search can miss a lower form. In cells four times as large, relaxed again in r²SCAN at the lower cutoff and with no new search, 55 formation energies moved by 0.13 eV, and 39 levels by 0.12 (root mean squares; both about 9% of that gap). Those of charged added O, of two holes and of two trapped electrons moved by up to 0.5. At the same structures, 16 r²SCAN levels differed in VASP by 0.04 eV, and 47 formation energies by 0.08 (root mean squares; 3 and 6% of that gap). From each method's conduction edge, 27 two-electron levels of added O, and of N, F or Cl in an O's place, lay on average 0.60 eV higher in r²SCAN than in the RPA with G₀W₀'s edge, and 0.42 higher in HSE06 (20 and 14% of G₀W₀'s gap). DD-PBE0's and HISS's differed from the RPA's by 2 and 4% of it (root mean squares).", "lab_check": "No energy or level of this defect in an amorphous film was compared with a measurement, so those and their trends with composition are unchecked. In crystals, the enthalpies of making Zn₃N₂, GaN and InN from their metals' oxides and N₂, with O₂ given off, were compared with measured ones, at 298 K and with r²SCAN's harmonic modes. HSE06's were 8% too low (0.39 eV for each N; a root mean square), which misses our bar of 0.2 eV, DD-PBE0's 8%, r²SCAN's 6% and HISS's 3%. HSE06's changes between metals were off by 22% of the measured changes, within our bar of 50%. In crystalline ZnO, the (0/−1) level's depth under the conduction edge was compared with a measured optical threshold. HSE06's was 45% too shallow (0.95 eV), which misses our bar of 0.3 eV, r²SCAN's 72%, DD-PBE0's 30% and HISS's 27%, though a threshold can overstate a level's depth. There HSE06 puts most of the neutral form's hole on N, as is observed. The level's change between oxides is unchecked. HSE06's gap of amorphous InGaZnO₄ is 21% under measured ones, and DD-PBE0's and HISS's are 8 to 9% over.", "cell": {"atoms": "In48 Ga24 O108", "side_Å": 13.19, "film's_density_g/cm³": 6.44}, "site": "cell 4, site 85 (In2Ga2), an O that was chosen at random, apart from its cell's others", "that_O_in_the_perfect_film": {"its_metals_(and_how_many_O_each_has)": "Ga at 1.92 Å (5 O), Ga at 1.93 Å (5 O), In at 2.12 Å (6 O), In at 2.17 Å (6 O)", "Bader_charge_e": -1.32, "electron's_potential_energy_over_the_mean_at_O_eV": -0.49, "atoms_within_3.5_Å_of_it_xyz": "O 0.00 0.00 0.00; Ga -1.01 -1.45 -0.75; Ga 1.26 1.04 -1.03; In -1.64 1.34 0.10; In 1.34 -1.12 1.29; O 2.58 -0.14 -0.19; O -2.11 0.00 -1.53; O 0.46 -2.71 -0.03; O 0.03 2.54 -1.08; O -0.33 -1.73 2.34; O 1.18 0.38 -2.75; O 1.76 0.72 2.50; O -0.64 2.80 1.46; O -2.94 0.24 1.33; O -2.39 -2.27 0.21; O 2.38 2.43 -0.01; O -0.82 -2.42 -2.32"}, "cell's_gap_eV": {"r²SCAN": 1.5, "HSE06": 2.51, "DD-PBE0": 3.29, "HISS": 3.47, "HSE06, relaxed": 2.59}, "calculated_static_permittivity_in_the_correction": 14.8, "charges": [{"charge": "+1", "starting_structures": "33", "it_is": "N bonded to an O", "bonds": ["O–N at 1.490 Å"], "its_anions": [{"atom": "O", "its_metals_(and_how_many_O_each_has)": "In at 2.20 Å (5 O)", "Bader_charge_e": -0.84}, {"atom": "N", "its_metals_(and_how_many_O_each_has)": "Ga at 1.87 Å (3 O), Ga at 1.93 Å (3 O), In at 2.13 Å (4 O)", "Bader_charge_e": -0.96}], "from_the_chosen_site_Å": 1.77, "film's_change": {"furthest_move": "In by 0.84 Å", "move_over_0.5_Å": "1 In and 3 O", "bonds_broken": "3 In–O and 3 Ga–O", "bonds_made": "1 In–O"}, "atoms_within_3.5_Å_xyz": "O -0.43 0.11 -0.59; N 0.43 -0.11 0.59; Ga 0.24 -1.97 0.66; Ga 2.13 0.63 0.03; In -0.40 1.00 2.20; In -2.59 0.52 -0.73; O 1.57 2.40 0.04; O 2.43 0.09 -1.67; Ga 1.00 0.50 -2.74; O 0.28 -2.79 -0.97; O -1.58 2.41 1.10; O -1.32 -2.48 1.46; O -0.34 -0.62 -3.22; O -2.06 -0.02 2.67; In -1.29 -2.26 -2.16", "its_own_atoms'_wavenumbers_cm⁻¹": [834, 737, 636, 361, 280, 213], "formation_energy_eV": {"r²SCAN": 5.92, "HSE06": 5.81, "DD-PBE0": 6.15, "HISS": 6.22, "HSE06, relaxed": 5.85}, "of_which_the_images'_correction_in_r²SCAN_eV": 0.11, "to_add_for_a_free_energy_eV": {"against": "1 bar of N₂ and 0.2 bar of O₂", "100 °C": -0.1}}, {"charge": "0", "starting_structures": "8, of which 1 shared their charge with a band, or had no bond to hold it", "its_anions": [{"atom": "N", "its_metals_(and_how_many_O_each_has)": "Ga at 1.91 Å (4 O), Ga at 1.92 Å (4 O), In at 2.09 Å (5 O), In at 2.27 Å (5 O)", "Bader_charge_e": -1.3, "spin": 0.54}], "atoms_with_at_least_0.1_of_the_hole's_spin": [{"atom": "N", "its_metals_(and_how_many_O_each_has)": "Ga at 1.91 Å (4 O), Ga at 1.92 Å (4 O), In at 2.09 Å (5 O), In at 2.27 Å (5 O)", "Bader_charge_e": -1.3, "spin": 0.54, "is_the_defect's_own_atom": true}, {"atom": "O", "its_metals_(and_how_many_O_each_has)": "Ga at 2.02 Å (4 O), In at 2.08 Å (5 O), In at 2.22 Å (5 O)", "Bader_charge_e": -1.26, "spin": 0.14, "from_the_first_Å": 2.51, "is_the_defect's_own_atom": false}], "from_the_chosen_site_Å": 0.09, "film's_change": {"furthest_move": "In by 0.11 Å"}, "atoms_within_3.5_Å_xyz": "N 0.00 0.00 0.00; Ga -0.94 -1.53 -0.67; Ga 1.30 1.02 -0.98; In -1.62 1.29 0.25; In 1.43 -1.17 1.32; O -2.04 -0.04 -1.47; O 2.65 -0.18 -0.13; O 0.12 2.59 -1.06; O 0.55 -2.78 0.04; O -0.25 -1.74 2.37; O 1.29 0.40 -2.72; O 1.82 0.68 2.53; O -0.58 2.82 1.51; O -2.98 0.22 1.41; O -2.35 -2.30 0.29; O 2.45 2.40 0.02; O -0.79 -2.50 -2.23", "formation_energy_eV": {"r²SCAN": 5.04, "HSE06": 5.15, "DD-PBE0": 5.17, "HISS": 5.31}}, {"charge": "−1", "starting_structures": "25", "it_is": "a nitride ion", "its_anions": [{"atom": "N", "its_metals_(and_how_many_O_each_has)": "Ga at 1.88 Å (4 O), Ga at 1.89 Å (4 O), In at 2.06 Å (5 O), In at 2.13 Å (5 O)", "Bader_charge_e": -1.6}], "from_the_chosen_site_Å": 0.07, "film's_change": {"furthest_move": "In by 0.41 Å", "bonds_broken": "1 In–O and 1 Ga–O", "bonds_made": "1 In–O"}, "atoms_within_3.5_Å_xyz": "N 0.00 0.00 0.00; Ga 1.25 0.93 -1.05; Ga -0.95 -1.49 -0.69; In -1.63 1.26 0.09; In 1.33 -1.05 1.29; O 2.69 -0.16 -0.21; O -2.22 -0.15 -1.62; O 0.53 -2.79 0.04; O 0.04 2.58 -1.26; O -0.28 -1.75 2.39; O 1.29 0.43 -2.82; O 1.85 0.76 2.50; O -0.53 2.88 1.41; O -2.40 -2.27 0.25; O -3.06 0.29 1.27; O 2.37 2.40 -0.08; O -0.76 -2.46 -2.25", "its_own_atoms'_wavenumbers_cm⁻¹": [732, 693, 510], "highest_filled_Kohn–Sham_level,_where_it's_over_the_valence_edge_and_lies_at_the_defect,_from_the_conduction_edge_eV": {"r²SCAN": -1.05, "HSE06": -1.92, "DD-PBE0": -2.68, "HISS": -2.74, "HSE06, relaxed": -1.96}, "formation_energy_eV": {"r²SCAN": 4.19, "HSE06": 3.94, "DD-PBE0": 3.61, "HISS": 3.66, "HSE06, relaxed": 3.89}, "of_which_the_images'_correction_in_r²SCAN_eV": 0.07, "to_add_for_a_free_energy_eV": {"against": "1 bar of N₂ and 0.2 bar of O₂", "100 °C": -0.05}}], "between_the_charges'_forms_in_r²SCAN_Å": {"+1 and 0": 1.7, "+1 and −1": 1.7, "0 and −1": 0.1}, "levels_from_the_conduction_edge_eV": {"(+1/−1)": {"r²SCAN": -0.87, "HSE06": -0.94, "DD-PBE0": -1.27, "HISS": -1.28, "HSE06, relaxed": -0.98}, "(+1/0)": {"r²SCAN": -0.88, "HSE06": -0.66, "DD-PBE0": -0.98, "HISS": -0.91}, "(0/−1)": {"r²SCAN": -0.86, "HSE06": -1.21, "DD-PBE0": -1.56, "HISS": -1.65}}, "those_levels_over_the_valence_edge_eV": {"(+1/−1)": {"r²SCAN": 0.63, "HSE06": 1.58, "DD-PBE0": 2.02, "HISS": 2.19, "HSE06, relaxed": 1.61}, "(+1/0)": {"r²SCAN": 0.62, "HSE06": 1.85, "DD-PBE0": 2.31, "HISS": 2.57}, "(0/−1)": {"r²SCAN": 0.65, "HSE06": 1.3, "DD-PBE0": 1.73, "HISS": 1.82}}, "correlation_energy_U,_the_second_electron's_level_less_the_first's_eV": {"r²SCAN": 0.03, "HSE06": -0.55, "DD-PBE0": -0.58, "HISS": -0.75}, "stablest_of_these_charges_at_the_conduction_edge,_before_any_hop": {"r²SCAN": "−1", "HSE06": "−1", "DD-PBE0": "−1", "HISS": "−1", "HSE06, relaxed": "−1"}, "those_methods_agree_on_it": true, "formation_energy_of_this_site's_bare_vacancy,_before_any_settling_elsewhere,_by_charge_eV": {"+2": {"r²SCAN": 3.5, "HSE06": 3.57, "DD-PBE0": 4.27, "HISS": 4.61, "HSE06, relaxed": 3.66}, "0": {"r²SCAN": 4.38, "HSE06": 4.08, "DD-PBE0": 4.12, "HISS": 4.58, "HSE06, relaxed": 4.08}}, "energy_of_filling_it_from_½N₂,_with_electrons_at_the_conduction_edge_eV": {"from charge 0 to −1": {"r²SCAN": -0.2, "HSE06": -0.14, "DD-PBE0": -0.52, "HISS": -0.92, "HSE06, relaxed": -0.19}, "from charge +2 to −1": {"r²SCAN": 0.68, "HSE06": 0.37, "DD-PBE0": -0.66, "HISS": -0.95, "HSE06, relaxed": 0.23}}, "notes": ["At charge 0, relaxing in HSE06 led to another structure, with a move of 0.8 Å, so that has no value."], "note_on_the_runs": "A run of rough relaxations has up to four, with the time of all and the steps of the longest.", "run_times": ["rough r²SCAN relaxations of a search, in our DFT code, 33 runs (180 atoms): 129 to 3,560 s each on 4 vCPUs (AMD EPYC, Intel Xeon).", "relaxations with a learned potential, and not DFT, 2 runs (180 atoms): 8 s each on one shared H100.", "r²SCAN relaxation and single point, in our DFT code, 3 runs (180 atoms): 277 to 459 s each on 8 vCPUs (AMD EPYC, Intel Xeon).", "single points in HSE06, DD-PBE0, HISS, with the search for lower states, in our DFT code, 2 runs (180 atoms): 791 to 973 s each on 16 vCPUs (AMD EPYC).", "HSE06 relaxation and single point, in our DFT code, 2 runs (180 atoms): 443 to 541 s each on 16 vCPUs (AMD EPYC).", "r²SCAN force constants by finite differences, in our DFT code, 3 runs (180 atoms): 182 to 724 s each on 8 vCPUs (AMD EPYC, Intel Xeon).", "single points in HSE06, DD-PBE0, HISS, with the search for lower states, in our DFT code (180 atoms): 114 s on one H100.", "HSE06 relaxation and single point, in our DFT code (180 atoms): 58 s on one H100.", "the molecule N₂ in each method, with its modes, in our DFT code (2 atoms): 376 s on 8 vCPUs (Intel Xeon).", "the molecule O₂ in each method, in our DFT code (2 atoms): 82 s on one H200.", "rough r²SCAN relaxations of a search, in our DFT code (180 atoms): 8 s on one H200.", "r²SCAN relaxation and single point, in our DFT code (180 atoms): 13 s on one H200.", "single points in HSE06, DD-PBE0, HISS, with the search for lower states, in our DFT code (180 atoms): 53 s on one H200.", "HSE06 relaxation and single point, in our DFT code (180 atoms): 27 s on one H200.", "single points in r²SCAN, HSE06, DD-PBE0, HISS, with the search for lower states, in our DFT code (180 atoms): 131 s on one H200.", "single points in HSE06, with the search for lower states, in our DFT code (180 atoms): 43 s on one H200."]}